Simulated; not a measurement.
{"formula": "Sr5Sb3F", "space_group": "I4/mcm", "property": "electric field gradients and quadrupole couplings", "method": {"name": "r²SCAN+rVV10", "program": "dft", "known_error": "In our tests on 74 crystals, 83 quadrupole couplings of various elements lay typically 10% from the measured ones, and within 25% four times in five, though small ones can be far off."}, "notes": ["The gradients are for atoms at rest. Vzz is the tensor's principal value of largest size. A coupling is the size of eQVzz/h, for the isotope's tabulated quadrupole moment Q (Stone, IAEA, INDC(NDS)-0833, 2021). A site's number counts its element's sites in the structure's order.", "Spin–orbit coupling is left out, which can move the gradients at and beside Sb. In our tests it moved some heavy elements' by next to nothing, and Bi's in Bi₂Se₃ by over half.", "The remaining notes are on the crystal's structure and ground state.", "Without spin–orbit coupling, a narrow gap in r²SCAN+rVV10 of a compound of Sb, Te, Hg or Tl can be too wide as well as too narrow.", "With spin–orbit coupling a gap in r²SCAN+rVV10 is usually too narrow, so it needn't be nearer the real one than the gap without."], "values": {"sites": {"Sr1": {"Vzz_1e21_V_per_m2": 4.95, "asymmetry": 0.0, "isotope": "87Sr", "quadrupole_coupling_size_MHz": 36.5, "highest_NQR_line_MHz": 6.08}, "Sr2": {"Vzz_1e21_V_per_m2": -5.93, "asymmetry": 0.22, "isotope": "87Sr", "quadrupole_coupling_size_MHz": 43.8, "highest_NQR_line_MHz": 7.27}, "Sb1": {"Vzz_1e21_V_per_m2": -7.08, "asymmetry": 0.0, "Vzz_axis": "along c (towards a neighbouring Sr)", "isotope": "121Sb", "quadrupole_coupling_size_MHz": 92.9, "highest_NQR_line_MHz": 27.9}, "Sb2": {"Vzz_1e21_V_per_m2": -5.99, "asymmetry": 0.54, "Vzz_axis": "at right angles to c", "isotope": "121Sb", "quadrupole_coupling_size_MHz": 78.7, "highest_NQR_line_MHz": 22.4}, "F": {"Vzz_1e21_V_per_m2": 0.156, "asymmetry": 0.0}}}, "structure": {"cell": {"a": 8.93, "c": 14.608}, "sites": [["Sr", "4c", 0, 0, 0], ["Sr", "16l", 0.1497, 0.6497, 0.1412], ["Sb", "4a", 0, 0, 0.25], ["Sb", "8h", 0.3454, 0.8454, 0], ["F", "4b", 0, 0.5, 0.25]], "relaxed_in": "r²SCAN+rVV10", "starting_structure": "a guess, made by putting other elements into another crystal's structure, and relaxing or resizing it with learned potentials"}, "ground_state": {"method": "r²SCAN+rVV10", "program": "dft", "energy_above_hull_meV_per_atom": 0, "magnetic_order": "none"}, "notes_on_the_results": {"notes": ["By Löwdin's projections, Sb1's p orbital along the axis of Vzz holds 1.37 electrons, and the two across it 1.34 each on average; Sb2's p orbital along the axis of Vzz holds 1.34 electrons, and the two across it 1.34 each on average. These counts move charge from anions to cations, so they compare only between sites with like neighbours, and to about 0.03 electron. In our tests an imbalance of under 0.2 electron followed the gradient poorly."]}, "run_times": {"this_property": ["r²SCAN+rVV10 single point with electric field gradients (18 atoms, 75 k-points): 38 s on 4 vCPUs (AMD EPYC).", "r²SCAN+rVV10 single point (18 atoms, 75 k-points): 56 s on 4 vCPUs (AMD EPYC).", "Together these used 6.3 vCPU-minutes."]}}